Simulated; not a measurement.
{"formula": "MnFeRuGa", "space_group": "Cm", "property": "magnetic moments under pressure", "method": {"name": "r²SCAN, from cells of slightly less and more volume with the shape and atoms relaxed, at 0 K", "program": "dft", "known_error": "In our tests of r²SCAN on three strongly magnetic metals, the net moment's fall with pressure was within 12% of the measured one in two of them, but three times too small in YFe₂, and in 29 crystals whose d ln m/d ln V was 1 or more, another meta-GGA found no magnetic order in half, and typically differed by a factor of two in the rest."}, "notes": ["The remaining notes are on the crystal's structure and ground state.", "r²SCAN puts the magnetic metals Cr, Fe and Co too low in energy beside many of their compounds, so one that has been made can seem unstable, most of all where that element is among its competing phases.", "r²SCAN can give a metal moments that are too large, or that the real one lacks, and can choose the wrong order."], "structure": {"cell": {"a": 7.717, "b": 3.99, "c": 7.732, "beta": 117.65}, "sites": [["Mn", "2a", 0, 0, 0], ["Mn", "2a", 0.4949, 0, 0.4996], ["Fe", "2a", 0.1261, 0, 0.3766], ["Fe", "2a", 0.6191, 0, 0.8744], ["Ru", "2a", 0.3747, 0, 0.122], ["Ru", "2a", 0.8689, 0, 0.627], ["Ga", "2a", 0.2415, 0, 0.7477], ["Ga", "2a", 0.7541, 0, 0.2518]], "relaxed_in": "r²SCAN", "starting_structure": "a calculated one from the Open Quantum Materials Database"}, "values": {"log_moment_slope_with_log_volume": 0.96, "hydrostatic_bulk_modulus_GPa": 161}, "ground_state": {"method": "r²SCAN", "program": "dft", "energy_above_hull_meV_per_atom": 85, "magnetic_order": "antiferromagnetic"}, "notes_on_the_results": {"notes": ["With 2% less and more volume (steps of 0.02 in ln V), and the shape and atoms relaxed, in the same magnetic order, the pressure changes by +3.36 and −3.08 GPa, which is a bulk modulus of 161 GPa. Each 1% of volume changes a by 0.48%, b by 0.21% and c by 0.48%, and the angles too.", "The integral of the spin density's size, which is 1.71 μB per atom, changes by −1.96% when squeezed and by +1.87% when stretched, so d ln m/d ln V is 0.96.", "The remaining notes are on the crystal's structure and ground state.", "The crystal's relaxation began in space group F-43m with 4 atoms in the primitive cell, and didn't keep that symmetry."]}, "run_times": {"this_property": ["r²SCAN relaxation in a fixed cell, 7 runs (16 atoms, 432 k-points, spin-polarised): from 77 s (1 step) to 4.1 min (4 steps) on 16 vCPUs (Intel Xeon), summing to 17 min."]}}